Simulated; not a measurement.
{"formula": "AgZnPO4", "space_group": "P2_1/c", "property": "electric field gradients and quadrupole couplings", "method": {"name": "r²SCAN", "program": "dft", "known_error": "In our tests on 74 crystals, 83 quadrupole couplings of various elements lay typically 10% from the measured ones, and within 25% four times in five, though small ones can be far off."}, "notes": ["The gradients are for atoms at rest. Vzz is the tensor's principal value of largest size. A coupling is the size of eQVzz/h, for the isotope's tabulated quadrupole moment Q (Stone, IAEA, INDC(NDS)-0833, 2021). A site's number counts its element's sites in the structure's order.", "The remaining notes are on the crystal's structure and ground state.", "r²SCAN puts Cu's and Ag's filled d levels too high, so such a compound's gap is typically 0.8 to 1.5 eV too narrow, and can close."], "caution": "Some of these results are doubtful; see the notes after them.", "values": {"sites": {"Ag": {"Vzz_1e21_V_per_m2": -7.75, "asymmetry": 0.56}, "Zn": {"Vzz_1e21_V_per_m2": -0.81, "asymmetry": 0.85, "Vzz_axis": "at 38° to its shortest bond (to O)", "isotope": "67Zn", "quadrupole_coupling_size_MHz": 2.4, "highest_NQR_line_MHz": 0.651}, "P": {"Vzz_1e21_V_per_m2": -0.45, "asymmetry": 0.35}, "O1": {"Vzz_1e21_V_per_m2": 8.97, "asymmetry": 0.75, "isotope": "17O", "quadrupole_coupling_size_MHz": 5.55, "highest_NQR_line_MHz": 1.53}, "O2": {"Vzz_1e21_V_per_m2": 8.94, "asymmetry": 0.56, "isotope": "17O", "quadrupole_coupling_size_MHz": 5.54, "highest_NQR_line_MHz": 1.57}, "O3": {"Vzz_1e21_V_per_m2": 8.96, "asymmetry": 0.45, "isotope": "17O", "quadrupole_coupling_size_MHz": 5.54, "highest_NQR_line_MHz": 1.6}, "O4": {"Vzz_1e21_V_per_m2": 8.88, "asymmetry": 0.86, "isotope": "17O", "quadrupole_coupling_size_MHz": 5.5, "highest_NQR_line_MHz": 1.49}}}, "structure": {"cell": {"a": 5.119, "b": 10.447, "c": 8.871, "beta": 124.08}, "sites": [["Ag", "4e", 0.1705, 0.1058, 0.4843], ["Zn", "4e", 0.3429, 0.6579, 0.5262], ["P", "4e", 0.3853, 0.1059, 0.2066], ["O", "4e", 0.0709, 0.1221, 0.1905], ["O", "4e", 0.3509, 0.671, 0.1155], ["O", "4e", 0.351, 0.1645, 0.0377], ["O", "4e", 0.4771, 0.5371, 0.7237]], "relaxed_in": "r²SCAN", "starting_structure": "a measured one from the Crystallography Open Database"}, "ground_state": {"method": "r²SCAN", "program": "dft", "energy_above_hull_meV_per_atom": 0, "magnetic_order": "none"}, "notes_on_the_results": {"notes": ["Where the asymmetry is near 1, Vzz's sign and axis say little.", "The remaining notes are on the crystal's structure and ground state.", "An estimate puts this formula's other structure higher. It rests on a stored DFT result in the DFT code's r²SCAN+rVV10, shifted by a fit to the scale of the DFT code's r²SCAN. Only the shift depends on a structure that a learned potential relaxed."]}, "run_times": {"this_property": ["r²SCAN single point with electric field gradients (28 atoms, 108 k-points): 13 s on 16 vCPUs (AMD EPYC)."]}}